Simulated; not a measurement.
{"property": "adsorption energy", "adsorbate": "MoCl5", "adsorbate_name": "molybdenum pentachloride", "adsorbate_formula": "Cl5Mo", "surface": "bare Ta(110)", "series": ["Adsorption of compounds of Mo on bare Ta(110), changing the ligands", "Adsorption of the compounds MCl5 on bare Ta(110), changing the central atom M", "Adsorption of MoCl5 on the close-packed faces of bare metals, changing the metal"], "definition": "The energy of the slab with one adsorbate, less those of the relaxed clean slab and the free adsorbate, so that a negative one means binding. It has no zero-point, thermal or spin–orbit term.", "method": "Plane-wave PAW DFT, with a dipole correction and Gaussian smearing of 0.2 eV, extrapolated to none. r²SCAN+rVV10 relaxed the slabs at a cutoff of 570 eV with a shifted 3×3 mesh. rev-vdW-DF2 and vdW-DF2 each relaxed the lowest structure and its references again, with no search of its own (so a looser form may be lower in it) and with the slab scaled to its own lattice, at 510 eV (570 for vdW-DF2). The free adsorbate is in a box, at Γ with 0.01 eV of smearing. The DFT code's cutoffs are the middle of a smooth edge, and its single points have its search for lower electronic states. The slab's runs have no spin, and that with the adsorbate was tested for a magnetic state.", "slab": "The slab was cut from the bulk crystal, with 4 atomic layers. The lowest 2 are held at the bulk's places. Its cell has 64 Ta, and one adsorbate on one side, which is 0.81 per nm².", "search": "The learned potential PET-MAD with D3 and another learned potential proposed poses from 208 starts and 48 further moves. DFT took a few steps in 11 trials, and went on to relax 2. The search was for the whole molecule, and didn't look for its reactions, whose products may lie much lower. Starts were put in contact, so a barrier may lie between the gas and a structure here.", "known_errors": "Against 16 measured energies of NH₃ and small organic molecules on Cu, Ag, Au and Pt, r²SCAN+rVV10 failed our check. It missed them by 0.22 eV on average (31% of their mean), always binding too strongly, and changes between like cases by 0.22 eV (42%). The other methods' errors in the energies were 11% in rev-vdW-DF2, 34% in vdW-DF2 and 55% in RPBE (4 cases). None of those adsorbates had Cl or Mo. Against the RPA on its own structures, on Cu, Ru, Mo and TiN, r²SCAN+rVV10 bound molecules more strongly by 0.42 eV on average (44%, in 38 cases), and atoms and radicals by 0.45 eV (12%, in 17). rev-vdW-DF2 did so by 21% and 13%. In 70 random cases, two searches that were at least as thorough as this one differed by over 0.05 eV in five (by up to 1.2 eV, or about 50%), and in a sixth only one of them found a minimum with the molecule whole. So a lower structure is missed in a few per cent or more. In 25 cases, 1.3 to 2 times the area moved the energy by 0.02 eV on average (1%), and 0.19 at most. On ten metallic faces two more held layers moved CO's and O's energies by 0.06 eV on average (2%), and by 0.13 at most.", "adsorption_energy_eV": {"r²SCAN+rVV10": -8.87, "rev-vdW-DF2": -7.8, "vdW-DF2": -5.89}, "agreement": "The 3 functionals agree on the sign. They span 2.98 eV, or 34% of r²SCAN+rVV10's value.", "lower_product_from_another_start": {"about": "So in r²SCAN+rVV10 the whole adsorbate is at best metastable. The barrier to this wasn't calculated and may be high, and other products may lie lower.", "binding": "It is split into Mo (bonded to the surface's Ta) and 5 × Cl (bonded to the surface's Ta). Within the adsorbate 5 Mo–Cl bonds opened.", "energy_from_the_same_zero_eV": {"r²SCAN+rVV10": -10.94, "rev-vdW-DF2": -9.75, "vdW-DF2": -8.04}}, "log10_of_the_desorption_rate_per_s": {"about": "Only an estimate, which takes the binding energy for the barrier. Its prefactor of 1e16 per second is assumed, and could be off by two or three powers of ten. Each 0.1 eV of error in the energy is about another, and r²SCAN+rVV10 mostly binds too strongly, so the true rate is probably higher, and may lie outside the range. A reaction may come first.", "150 °C": {"r²SCAN+rVV10": -90, "range_over_the_functionals": [-90, -54]}, "300 °C": {"r²SCAN+rVV10": -62, "range_over_the_functionals": [-62, -36]}}, "in_r²SCAN+rVV10": {"geometry": {"about": "A bond here is a distance within 0.4 Å of the sum of two covalent radii, or 0.3 Å with H.", "binding": "Its Mo is bonded to 4 Ta of the surface; 4 of its Cl are each bonded to 3 Ta of the surface.", "bonds_to_the_surface": {"adsorbate Mo (which had bonds to 5 Cl) to surface Ta": {"ang": [2.62, 2.62, 2.97, 2.97], "bond_index_ICOBI": [0.76, 0.76, 0.36, 0.36]}, "adsorbate Cl (which had bonds to 1 Mo) to surface Ta": {"ang": [2.59, 2.59, 2.59, 2.59, 2.6, 2.6, 2.6, 2.6, 2.73, 2.73, 2.73, 2.73], "bond_index_ICOBI": [0.31, 0.31, 0.31, 0.31, 0.31, 0.31, 0.31, 0.31, 0.19, 0.19, 0.19, 0.19]}}, "height_of_its_lowest_Mo_over_the_outermost_Ta_ang": 1.93, "its_most_changed_bonds_free_and_adsorbed_ang": {"Mo–Cl": [[2.222, 2.568], [2.235, 2.568], [2.306, 2.568], [2.307, 2.568]]}, "largest_move_in_the_slab_but_for_H_ang": {"Ta": 0.12}, "shortest_distance_to_its_periodic_images_ang": 6.35}, "parts_of_the_energy_eV": {"straining_the_slab": 0.37, "straining_the_adsorbate": 3.11, "between_its_periodic_images_without_the_slab": 0.0, "joining_the_two_in_those_shapes": -12.35}, "rVV10's_term_within_the_whole_eV": -0.92, "bader_charges_e": {"net_on_the_adsorbate's_atoms": -2.7, "at_its_closest_bonds_before_and_after": {"adsorbate Mo (which had bonds to 5 Cl)": [2.08, 0.66], "adsorbate Cl (which had bonds to 1 Mo)": [-0.46, -0.69], "surface Ta": [-0.13, 0.31]}}, "dipole_of_the_free_adsorbate_debye": 0.6, "work_function_clean_and_covered_eV": [4.98, 5.25], "d_band_centre_of_the_clean_site_from_the_fermi_level_eV": {"Ta": 1.24}, "moments_muB": {"free_adsorbate": 1.0, "clean_slab": 0.0, "slab_with_the_adsorbate": 0.0, "of_which_on_the_adsorbate_by_hirshfeld": 0.0}, "vibrations": {"about": "Harmonic and unscaled. The slab is fixed but for atoms bonded to the adsorbate (unless 6.5 or more times as heavy as their partner), so some modes are partly the slab's. The zero-point change is with all of it fixed. The adsorbed list has only modes with over 12% of their kinetic energy on the adsorbate. Modes against the surface are rough, and those under 100 cm⁻¹ aren't listed.", "free_per_cm": [442, 415, 394, 383, 321, 184, 177, 175, 147, 123], "adsorbed_per_cm": [352, 242, 241, 238, 233, 217, 216, 215, 191, 184, 183, 175, 155, 155, 153, 153, 148, 141, 121, 117, 115, 113, 113, 110, 102], "change_of_zero_point_energy_on_adsorption_eV": 0.02}, "structure": {"about": "In Å, from the slab's nearest atom, with z along the outward normal.", "cell_ang": [[11.41, 0.0, 0.0], [-3.803, 10.757, 0.0], [0.0, 0.0, 28.0]], "adsorbate": ["Mo -0.02 -4.12 1.92", "Cl 2.53 -3.80 1.95", "Cl 0.52 -6.63 1.95", "Cl -0.57 -1.61 1.95", "Cl -2.57 -4.44 1.95", "Cl -0.02 -4.12 4.29"], "nearest_atoms_of_the_slab": ["Ta 0.00 0.00 0.00", "Ta -3.90 -5.51 0.00", "Ta -0.04 -8.24 0.00", "Ta 3.86 -2.73 0.00", "Ta 1.88 -5.46 0.07", "Ta -1.92 -2.78 0.07", "Ta -1.04 -5.57 -0.02", "Ta 1.00 -2.67 -0.02", "Ta -2.92 -0.05 -0.03", "Ta -4.83 -2.74 -0.03", "Ta 2.88 -8.19 -0.03", "Ta 4.78 -5.49 -0.03"]}}, "as_the_other_functionals_relaxed_it": {"rev-vdW-DF2": {"lattice_longer_by_percent": 0.2, "bond_from_its_Mo_to_Ta_ang": 2.64}, "vdW-DF2": {"lattice_longer_by_percent": 2.7, "bond_from_its_Mo_to_Ta_ang": 2.71}}, "orbital_levels_from_the_vacuum_eV": {"about": "An empty level within 1.2 eV of the vacuum is left out.", "r²SCAN+rVV10": {"free_adsorbate": {"highest_filled": -6.44, "lowest_empty": -5.95}}}, "runs_below": "They are those on the slab with its adsorbate, and any that ran out of memory. The references' had like inputs, and are left out with their warnings. The first steps were stopped after six on purpose, which the DFT code can call a failure.", "run_times": ["relaxations with a learned potential, and not DFT (70 atoms): 31 s on one shared H100.", "search for poses with the learned potential PET-MAD-S 1.6.0 and D3 (70 atoms): 745 s on 16 vCPUs (AMD EPYC).", "run in the DFT code that needed more memory, 5 runs: 331 to 1,127 s each on 16 vCPUs (AMD EPYC, Intel Xeon).", "r²SCAN+rVV10 first steps from several poses in the DFT code, 3 runs (70 atoms): 2,017 to 3,200 s each on 32 vCPUs (AMD EPYC).", "r²SCAN+rVV10 relaxation (70 atoms): 1,969 s on 32 vCPUs (Intel Xeon).", "r²SCAN+rVV10 forces at displaced structures, for vibrations, in the DFT code (70 atoms): 14,816 s on 16 vCPUs (AMD EPYC).", "r²SCAN+rVV10 single point (70 atoms): 2,160 s on 32 vCPUs (Intel Xeon).", "r²SCAN+rVV10 single point (70 atoms): 695 s on 16 vCPUs (Intel Xeon).", "run in the DFT code that needed more memory, 8 runs: 179 to 841 s each on 8 vCPUs (AMD EPYC, Intel Xeon).", "rev-vdW-DF2 relaxation, 2 runs (70 atoms): 352 to 656 s each on 16 vCPUs (Intel Xeon).", "rev-vdW-DF2 single point, 2 runs (70 atoms): 125 to 158 s each on 16 vCPUs (AMD EPYC, Intel Xeon).", "vdW-DF2 relaxation, 2 runs (70 atoms): 597 to 665 s each on 16 vCPUs (Intel Xeon).", "vdW-DF2 single point, 2 runs (70 atoms): 156 to 165 s each on 16 vCPUs (AMD EPYC, Intel Xeon)."]}